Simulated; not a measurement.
{"formula": "LaY2Ni", "space_group": "Pnma", "property": "magnetic moments under pressure", "method": {"name": "r²SCAN, from cells of slightly less and more volume with the shape and atoms relaxed, at 0 K", "program": "dft", "known_error": "In our tests of r²SCAN on three strongly magnetic metals, the net moment's fall with pressure was within 12% of the measured one in two of them, but three times too small in YFe₂, and in 29 crystals whose d ln m/d ln V was 1 or more, another meta-GGA found no magnetic order in half, and typically differed by a factor of two in the rest."}, "caution": "The crystal's structure or ground state is in some doubt; see the notes after the results.", "structure": {"cell": {"a": 6.968, "b": 10.008, "c": 6.451}, "sites": [["La", "4c", 0.0486, 0.25, 0.1401], ["Y", "8d", 0.1636, 0.0691, 0.6789], ["Ni", "4c", 0.3784, 0.25, 0.9403]], "relaxed_in": "r²SCAN", "starting_structure": "a calculated one from the Alexandria database"}, "values": {"log_moment_slope_with_log_volume": 0.6, "hydrostatic_bulk_modulus_GPa": 45.6}, "ground_state": {"method": "r²SCAN", "program": "dft", "energy_above_hull_meV_per_atom": 7, "magnetic_order": "ferromagnetic"}, "notes_on_the_results": {"notes": ["With 2% less and more volume (steps of 0.02 in ln V), and the shape and atoms relaxed, in the same magnetic order, the pressure changes by +0.94 and −0.88 GPa, which is a bulk modulus of 45.6 GPa. Each 1% of volume changes a by 0.29%, b by 0.43% and c by 0.28%.", "The integral of the spin density's size, which is 0.32 μB per atom, changes by −1.40% when squeezed and by +1.02% when stretched, so d ln m/d ln V is 0.60. The net moment changes by −0.012 and +0.009 μB per formula unit.", "The remaining notes are on the crystal's structure and ground state.", "DFT often gives a metal weak moments that the real one lacks, so this one's may not be real."]}, "run_times": {"this_property": ["r²SCAN relaxation in a fixed cell, 6 runs (16 atoms, 192 k-points, spin-polarised): from 62 s (1 step) to 2.8 min (4 steps) on 16 vCPUs, summing to 12 min."]}}